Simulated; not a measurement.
{"formula": "Rb3AuH6", "space_group": "I4/mmm", "property": "orbital make-up of the electronic states", "method": {"name": "r²SCAN, with Löwdin's projections of the states", "program": "our DFT code", "known_error": "In our tests on 61 crystals, our DFT code and VASP agreed within 0.05 eV on a centre and 1 point on a share nine times in ten, but another choice of orbitals often changes a share by 10 to 60% of itself, and typically moves a centre by 0.1 eV, or by 0.3 for an early metal's d and 0.7 for a metal's p."}, "notes": ["Our DFT code projects the states on free atoms' orbitals, made orthogonal by Löwdin's method, and our own script averages over energy, so counts and shares are approximate.", "A shell's centre is the mean energy of the middle 80% of its filled states, over all its element's atoms, and its marks are the means around their 10% and 90% points. Its count includes its share of the bonds, so a formally empty shell has one too.", "Energies are from the valence-band top, and states are counted down to −12 eV, or −17 for Rb 4p. A shell may have gaps between its marks, so its centre is a mean and needn't be a level. Weight in a distant band can pull a mark far out, and the centre too.", "The shares of the highest filled and the lowest empty state are means over any states that are degenerate with them. Those within 0.3 eV can differ, since a flatter band nearby can outweigh that state.", "The rest of the states lies in shells that aren't named, such as most elements' outer s, or in no orbital, as between the atoms. Most metals' empty p shells aren't projected on, so their neighbours' counts and shares take in part of that weight.", "These states are calculated without spin–orbit coupling, which would split Au 5d and Rb 4p.", "The remaining notes are on the crystal's structure and ground state.", "The gap in r²SCAN is typically 20 to 30% too narrow, by our tests."], "values": {"filled_shells": {"Rb 4p": {"electrons_per_atom": 6.0, "centre_eV": -10.97, "lower_mark_eV": -11.2, "upper_mark_eV": -10.7}, "Au 5d": {"electrons_per_atom": 9.4, "centre_eV": -4.73, "lower_mark_eV": -7.4, "upper_mark_eV": -3.6}, "H 1s": {"electrons_per_atom": 1.4, "centre_eV": -2.58, "lower_mark_eV": -7.4, "upper_mark_eV": -0.4}}, "shares_within_0.3_eV_of_the_valence_band_top_percent": {"H 1s": 88, "Au 5d": 1, "the rest": 11}, "shares_within_0.3_eV_of_the_conduction_band_bottom_percent": {"H 1s": 59, "Au 5d": 19, "the rest": 22}, "shares_of_the_highest_filled_state_percent": {"H 1s": 93, "Au 5d": 1, "the rest": 6}, "shares_of_the_lowest_empty_state_percent": {"H 1s": 57, "Au 5d": 20, "the rest": 24}}, "structure": {"cell": {"a": 5.72, "c": 12.406}, "sites": [["Rb", "2a", 0, 0, 0], ["Rb", "4d", 0, 0.5, 0.25], ["Au", "2b", 0, 0, 0.5], ["H", "4e", 0, 0, 0.2227], ["H", "8j", 0.2148, 0.5, 0]], "relaxed_in": "r²SCAN", "starting_structure": "a calculated one, made by putting other elements into a structure from the Materials Project or the Crystallography Open Database and relaxing it with the learned potential PET-OMat"}, "ground_state": {"method": "r²SCAN", "program": "our DFT code", "energy_above_hull_meV_per_atom": 32, "magnetic_order": "none"}, "notes_on_the_results": {"notes": ["The highest energy at which Rb 4p holds most of the states is −10.62 eV, and the next band begins 2.95 eV above that."]}, "run_times": {"this_property": ["Our DFT code, r²SCAN single point with density of states (10 atoms, 5×5×5 k-mesh, 11×11×11 k-mesh for the density of states): 7 s on 16 vCPUs (AMD EPYC)."]}}